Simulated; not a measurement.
{"formula": "YVO4", "space_group": "I4_1/amd", "property": "Raman spectrum", "method": {"name": "harmonic modes at Γ, from force constants, Born charges and Raman tensors by perturbation theory in r²SCAN, with Placzek's formula for a powder's areas at 532 nm and 300 K, off resonance", "program": "The DFT code, with our own scripts for the modes, their symmetries and their areas", "known_error": "In our tests on 40 insulators, half of 110 measured Raman lines were met within 1.4%, and nine in ten within 7%; the line of largest area was the one that is measured strongest in 8 of 10 crystals (whose spectra we took from memory), and no efficiency was set against a measured one."}, "notes": ["Strongest means of largest area. Widths aren't calculated, and a narrow line may stand taller.", "The remaining notes are on the crystal's structure and ground state.", "In our tests on thirteen oxides of pentavalent V, the gap in r²SCAN was from 13% narrower than the measured one to 30% wider, and more often wider."], "caution": "The crystal's structure or ground state is in some doubt; see the notes after the results.", "values": {"lines_allowed_by_symmetry": 12, "strongest_line_cm-1": 914, "strongest_line_percent_of_area": 31, "strongest_line_efficiency_1e-9_per_cm_per_sr": 330, "total_efficiency_1e-9_per_cm_per_sr": 1100, "lines": [{"frequency_cm-1": 159, "symmetry": "B1g", "area_percent_of_strongest": 12, "kinetic_energy_and_motion": "Y 86%"}, {"frequency_cm-1": 257, "symmetry": "Eg", "area_percent_of_strongest": 23, "kinetic_energy_and_motion": "O 45%, Y 29%, V 26%; stretches Y–O"}, {"frequency_cm-1": 266, "symmetry": "B2g", "area_percent_of_strongest": 25, "kinetic_energy_and_motion": "O 100%; bends VO₄ groups"}, {"frequency_cm-1": 382, "symmetry": "A1g", "area_percent_of_strongest": 76, "kinetic_energy_and_motion": "O 100%; bends VO₄ groups"}, {"frequency_cm-1": 489, "symmetry": "B1g", "area_percent_of_strongest": 14, "kinetic_energy_and_motion": "O 79%, V 21%; bends VO₄ groups"}, {"frequency_cm-1": 830, "symmetry": "B1g", "area_percent_of_strongest": 38, "kinetic_energy_and_motion": "O 67%, V 32%; stretches V–O antisymmetrically"}, {"frequency_cm-1": 849, "symmetry": "Eg", "area_percent_of_strongest": 24, "kinetic_energy_and_motion": "O 70%, V 29%; stretches V–O antisymmetrically"}, {"frequency_cm-1": 914, "symmetry": "A1g", "area_percent_of_strongest": 100, "kinetic_energy_and_motion": "O 100%; stretches V–O symmetrically"}], "other_lines_cm-1": [138, 164, 265, 390], "optical_modes_by_where_symmetry_allows_them": {"Raman": "2A1g + 4B1g + B2g + 5Eg", "infrared": "3A2u + 4Eu", "neither Raman nor infrared": "A1u + A2g + B1u + 2B2u"}, "mean_electronic_permittivity": 3.96}, "structure": {"origin_choice": 2, "cell": {"a": 7.129, "c": 6.284}, "sites": [["Y", "4a", 0, 0.75, 0.125], ["V", "4b", 0, 0.25, 0.375], ["O", "16h", 0, 0.066, 0.2014]], "relaxed_in": "r²SCAN", "starting_structure": "a measured one from the Crystallography Open Database"}, "measured": ["The measured highest Raman-active phonon that isn't an LO mode is 891 cm⁻¹, by Raman spectroscopy (quoted by Errandonea and Garg, arXiv:1805.12418, 2018).", "A measured frequency includes anharmonicity, which a harmonic one leaves out, and a mode that the measurement doesn't see can lie higher."], "ground_state": {"method": "r²SCAN", "program": "dft", "energy_above_hull_meV_per_atom": 0, "magnetic_order": "none"}, "notes_on_the_results": {"notes": ["Of the 12 lines, 8 are described in full. What is described has about 97% of the area, and takes in the 8 strongest.", "This crystal's measured lines, matched by symmetry and order, are from Mittal et al. (arXiv:1902.08004).", "A separate calculation of its harmonic spectrum, by frozen waves, found no imaginary mode at its own wavevectors.", "The remaining notes are on the crystal's structure and ground state.", "Only estimates put some other structures of this formula higher, so one may still be lower. They rest on stored DFT results in the DFT code's r²SCAN and the DFT code's r²SCAN+rVV10, shifted by a fit to the scale of the DFT code's r²SCAN. Only the shift depends on structures that a learned potential relaxed."]}, "run_times": {"this_property": ["r²SCAN DFPT Γ-point phonons, permittivity and Born charges with their ground state (12 atoms, 4×4×4 k-mesh): 66 s on 16 vCPUs (AMD EPYC).", "r²SCAN DFPT Raman tensors and χ⁽²⁾ with their ground state (12 atoms, 3×3×3 k-mesh, 4×4×4 k-mesh for the field's response in a reduced basis): 5.1 min on 16 vCPUs (AMD EPYC).", "Together these used 99 vCPU-minutes."]}}